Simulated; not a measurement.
{"formula": "HfZrTiPd4As4", "space_group": "Pm", "property": "plasma frequency and Fermi velocity", "method": {"name": "r²SCAN", "program": "The DFT code and BoltzTraP2 26.3.1", "known_error": "In our tests on 28 metals, its plasma frequencies missed the measured ones by 13% in the median and were mostly too high, most of all in the magnets Fe and FeSn, at 1.7 and 2.6 times the measured."}, "notes": ["BoltzTraP2 interpolated the bands from 774 irreducible k-points. The sums over the Fermi surface are at 300 K, without spin–orbit coupling. The plasma frequency is Drude's, unscreened. All electrons are taken to have one mean free path λ, which isn't calculated. Correlations that make electrons heavier are left out."], "caution": "Some of these results are doubtful; see the notes after them.", "structure": {"cell": {"a": 6.519, "b": 3.891, "c": 7.653, "beta": 90.32}, "sites": [["Hf", "1a", 0, 0, 0], ["Zr", "1b", 0.4277, 0.5, 0.4942], ["Ti", "1a", 0.509, 0, 0.8705], ["Pd", "1a", 0.1088, 0, 0.6234], ["Pd", "1a", 0.5978, 0, 0.2431], ["Pd", "1b", 0.3236, 0.5, 0.1229], ["Pd", "1b", 0.8166, 0.5, 0.743], ["As", "1a", 0.1837, 0, 0.3065], ["As", "1a", 0.7082, 0, 0.5625], ["As", "1b", 0.2289, 0.5, 0.8104], ["As", "1b", 0.7229, 0.5, 0.0604]], "relaxed_in": "r²SCAN", "starting_structure": "a calculated one from the Open Quantum Materials Database"}, "values": {"plasma_frequency_eV": 1.05, "rms_fermi_velocity_1e5_m_per_s": 2.38, "resistivity_times_mean_free_path_1e-16_ohm_m2": 117, "lowest_plasma_frequency_eV": 0.81, "highest_plasma_frequency_eV": 1.25, "resistivity_times_mean_free_path_along_best_axis_1e-16_ohm_m2": 89.1, "resistivity_times_mean_free_path_along_worst_axis_1e-16_ohm_m2": 204}, "ground_state": {"method": "r²SCAN", "program": "dft", "energy_above_hull_meV_per_atom": 17, "magnetic_order": "none"}, "notes_on_the_results": {"notes": ["The plasma frequency is 1.25 eV at 20° from [101], 1.03 along b and 0.81 at 11° from [10−1], with a root mean square of 1.05. On their own k-mesh, these sums have 0.13 states per eV and atom at the Fermi level.", "The resistivity times λ is 89.1 × 10⁻¹⁶ Ω m² at 21° from [101], 105 along b and 204 at 12° from [10−1], with a harmonic mean of 117.", "In this method it has few carriers, whose number rests on a slight overlap of the bands, so these figures are only rough."]}, "run_times": {"this_property": ["r²SCAN single point with band energies, 5 runs (11 atoms, 216 k-points): from 24 s (bands at 105 k-points) to 67 s (bands at 774 k-points) on 16 vCPUs, summing to 3.5 min.", "BoltzTraP2, band interpolation and Boltzmann transport, 3 runs (11 atoms, 4 bands): from 2 s (105 irreducible k-points) to 4 s (774 irreducible k-points) on 4 vCPUs (AMD EPYC), summing to 9 s.", "Together these used 56 vCPU-minutes."]}}